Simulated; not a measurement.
{"formula": "Nb2PdAl", "space_group": "P4/mmm", "property": "relaxed structure and formation energy", "method": {"name": "r²SCAN", "program": "dft", "known_error": "On alloys and other crystals with few anions or none in our tests, it missed measured formation enthalpies by 0.05 eV per atom and volumes by 1.5% on average. Its competing phases and elements may have used any of our builds. Put on one zero, their energies agreed within 0.13 meV per atom in nine of ten, but about one magnetic run in fifty ended in another state."}, "notes": ["A learned potential took the relaxation's first steps, and DFT finished it. No distortion of lower symmetry was looked for, except any that an order of spins or orbitals brings, so the crystal may be unstable against one.", "The hull is built from a list of measured and predicted phases of these elements, in the same method. Most of those were relaxed by a learned potential and then loosely by DFT, which in a few left the potential's cell as it was.", "In our tests the cohesive energies of 22 transition metals missed by 0.4 eV per atom on average, and a compound carries its elements' errors in proportion.", "The states at the Fermi level are averaged over about 0.1 eV.", "The formation energy is relative to bcc Nb, fcc Pd (ferromagnetic in r²SCAN, unlike the real metal; the moments lower that metal by about 10 meV per Pd atom) and fcc Al.", "Our list of phases has no other structure of this formula, so none was compared."], "caution": "Some of these results are doubtful; see the notes after them.", "structure": {"cell": {"a": 3.807, "c": 4.5}, "sites": [["Nb", "2e", 0, 0.5, 0.5], ["Pd", "1a", 0, 0, 0], ["Al", "1c", 0.5, 0.5, 0]], "relaxed_in": "r²SCAN", "before_relaxation": {"source": "a calculated one from the Alexandria database", "space_group": "P4/mmm", "cell": {"a": 3.836, "c": 4.52}, "sites": [["Nb", "2e", 0, 0.5, 0.5], ["Pd", "1a", 0, 0, 0], ["Al", "1c", 0.5, 0.5, 0]]}}, "values": {"formation_energy_eV_per_atom": -0.382, "energy_above_hull_meV_per_atom": 87, "cohesive_energy_eV_per_atom": 5.52, "band_gap_eV": 0.0, "states_at_fermi_level_per_eV_per_atom": 0.61, "unenhanced_sommerfeld_coefficient_mJ_per_K2_per_mol_of_atoms": 1.43, "density_g_per_cm3": 8.13, "volume_Å3_per_atom": 16.31, "magnetic_order": "none", "dimensions_of_bonding": 3, "is_polar": false, "nearest_neighbours_Å": {"Nb–Nb": 2.69, "Pd–Al": 2.69}, "neighbours": {"Nb": "4 Nb at 2.69 Å, 4 Pd at 2.95 Å and 4 Al at 2.95 Å [cuboctahedron]", "Pd": "4 Al at 2.69 Å and 8 Nb at 2.95 Å [cuboctahedron]", "Al": "4 Pd at 2.69 Å and 8 Nb at 2.95 Å [cuboctahedron]"}, "shortest_distances_of_other_pairs_Å": {"Pd–Pd": 3.81, "Al–Al": 3.81}, "lowest_mixture_of_other_formulas": [{"formula": "Nb15Pd", "space_group": "Pm-3m", "share_of_atoms": 0.471, "formation_energy_eV_per_atom": -0.062, "structure_is_from": "our own calculations"}, {"formula": "PdAl", "space_group": "P2_13", "share_of_atoms": 0.441, "formation_energy_eV_per_atom": -0.926, "structure_is_from": "the Materials Project"}, {"formula": "Nb2Al", "space_group": "P4_2/mnm", "share_of_atoms": 0.088, "formation_energy_eV_per_atom": -0.349, "structure_is_from": "the Materials Project"}], "energy_above_that_mixture_meV_per_atom": 87}, "notes_on_the_results": {"notes": ["In a separate calculation of its elastic constants at 0 K, a strain lowered the structure's energy, so it came out mechanically unstable. These values are for it undistorted.", "No lower state came from starting with parallel or opposed spins."]}, "run_times": {"relaxation_and_ground_state": ["The learned potential PET-MAD, first guess at the structure, which DFT may not use (4 atoms): 8 s on 4 vCPUs (Intel Xeon).", "r²SCAN single point, 12 runs: from 3 s (4 atoms, 512 k-points, light settings) to 15 s (8 atoms, 250 k-points, spin-polarised, light settings) on 4 vCPUs (Intel Xeon), summing to 1.7 min.", "r²SCAN relaxation (4 atoms, 588 k-points, 6 steps): 14 s on 4 vCPUs (Intel Xeon).", "r²SCAN relaxation (4 atoms, 3,240 k-points, 6 steps): 19 s on 16 vCPUs (Intel Xeon).", "r²SCAN single point with band energies (4 atoms, 600 k-points, bands at 273 k-points): 12 s on 4 vCPUs (Intel Xeon).", "Together these used 14 vCPU-minutes."]}}